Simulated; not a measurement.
{"formula": "RbNaCN2", "space_group": "P2/c", "property": "effective masses", "method": {"name": "r²SCAN without spin–orbit coupling or phonons, as the bare bands' conductivity masses, averaged over each edge's carriers at 300 K", "program": "The DFT code and BoltzTraP2 26.3.1", "known_error": "In our tests against HSE06 with spin–orbit coupling, r²SCAN's mean masses were 8% off for the electrons of 12 semiconductors and 13% off for the holes of nine, which were mostly too light."}, "notes": ["A carrier's mass is the harmonic mean over directions.", "The distance to the next band is the least at one k-point, among the states within 0.1 eV of the edge.", "Coordinates of k are in the reciprocal axes of the conventional cell.", "The remaining notes are on the crystal's structure and ground state.", "The gap in r²SCAN is typically 20 to 30% too narrow, by our tests."], "structure": {"cell": {"a": 6.137, "b": 4.114, "c": 7.037, "beta": 103.52}, "sites": [["Rb", "2e", 0, 0.2252, 0.25], ["Na", "2f", 0.5, 0.9558, 0.25], ["C", "2b", 0.5, 0.5, 0], ["N", "4g", 0.3307, 0.331, 0.9896]], "relaxed_in": "r²SCAN", "starting_structure": "a calculated one from the Alexandria database"}, "values": {"electron_mass_mₑ": 0.68, "electron_masses_by_direction_mₑ": {"at 7° from [10−1]": 0.62, "at 15° from [101]": 0.68, "along b": 0.74}, "electron_density_of_states_mass_mₑ": 0.67, "effective_density_of_conduction_states_at_300_K_per_cm3": 1.4e+19, "conduction_bottom_at": "Γ", "distance_to_the_next_conduction_band_eV": 0.81, "hole_mass_mₑ": 3.0, "hole_masses_by_direction_mₑ": {"at 8° from the normal to the bc plane": 2.0, "along b": 2.4, "at 8° from c": 11}, "hole_density_of_states_mass_mₑ": 3.3, "effective_density_of_valence_states_at_300_K_per_cm3": 1.5e+20, "valence_top_at": "zone-boundary point k = (0.5, 0.5, 0)", "distance_to_the_next_valence_band_eV": 0.03}, "ground_state": {"method": "r²SCAN", "program": "dft", "energy_above_hull_meV_per_atom": 49, "magnetic_order": "none"}, "run_times": {"this_property": ["r²SCAN single point with band energies (10 atoms, 54 k-points, bands at 84 k-points): 23 s on 4 vCPUs (Intel Xeon).", "r²SCAN single point with band energies, 4 runs (10 atoms, 54 k-points): from 5 s to 11 s (both of those: bands at 320 k-points) on 16 vCPUs, summing to 30 s.", "BoltzTraP2, band interpolation and Boltzmann transport (10 atoms, 5 bands, 590 irreducible k-points): 7 s on 4 vCPUs (AMD EPYC).", "Together these used 10 vCPU-minutes."]}}